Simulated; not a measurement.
{"formula": "Sr2Au4Sn3Ge", "space_group": "P-4m2", "property": "orbital make-up of the electronic states", "method": {"name": "r²SCAN, with Löwdin's projections of the states", "program": "our DFT code", "known_error": "In our tests on 61 crystals, our DFT code and VASP agreed within 0.05 eV on a centre and 1 point on a share nine times in ten, but another choice of orbitals often changes a share by 10 to 60% of itself, and typically moves a centre by 0.1 eV, or by 0.3 for an early metal's d and 0.7 for a metal's p."}, "notes": ["Our DFT code projects the states on free atoms' orbitals, made orthogonal by Löwdin's method, and our own script averages over energy, so counts and shares are approximate.", "A shell's centre is the mean energy of the middle 80% of its filled states, over all its element's atoms, and its marks are the means around their 10% and 90% points. Its count includes its share of the bonds, so a formally empty shell has one too.", "Energies are from the Fermi level, and states are counted down to −12 eV, or −17 for Sn 5s, Sn 5p, Ge 4s and Ge 4p. A shell may have gaps between its marks, so its centre is a mean and needn't be a level. Weight in a distant band can pull a mark far out, and the centre too.", "Densities of states are of both spins, and are converged to about 5%, except beside narrow peaks and in dips. Those at the Fermi level are averaged over about 0.1 eV, so beside a steep edge they take in its tail.", "The rest of the states lies in shells that aren't named, such as most elements' outer s, or in no orbital, as between the atoms. Most metals' empty p shells aren't projected on, so their neighbours' counts and shares take in part of that weight.", "The empty d shell of Sr is projected on for the shares, and not for the counts.", "The d shell of Sr is wide enough to take in part of the neighbours' states, so its weight at the Fermi level can be too high.", "These states are calculated without spin–orbit coupling, which would split Au 5d and Sn 5p."], "structure": {"cell": {"a": 4.691, "c": 11.072}, "sites": [["Sr", "2g", 0, 0.5, 0.2472], ["Au", "1a", 0, 0, 0], ["Au", "1b", 0.5, 0.5, 0], ["Au", "2g", 0, 0.5, 0.6258], ["Sn", "1c", 0.5, 0.5, 0.5], ["Sn", "2g", 0, 0.5, 0.8683], ["Ge", "1d", 0, 0, 0.5]], "relaxed_in": "r²SCAN", "starting_structure": "a calculated one from the Alexandria database"}, "values": {"filled_shells": {"Au 5d": {"electrons_per_atom": 9.7, "centre_eV": -4.99, "lower_mark_eV": -6.0, "upper_mark_eV": -3.6}, "Sn 5s": {"electrons_per_atom": 1.6, "centre_eV": -7.47, "lower_mark_eV": -9.6, "upper_mark_eV": -2.1}, "Sn 5p": {"electrons_per_atom": 3.2, "centre_eV": -2.97, "lower_mark_eV": -6.2, "upper_mark_eV": -0.4}, "Ge 4s": {"electrons_per_atom": 1.8, "centre_eV": -8.08, "lower_mark_eV": -10.5, "upper_mark_eV": -2.1}, "Ge 4p": {"electrons_per_atom": 3.0, "centre_eV": -3.1, "lower_mark_eV": -6.8, "upper_mark_eV": -0.6}}, "states_at_the_fermi_level_per_eV_per_atom": 0.36, "mean_states_per_eV_per_atom_in_ranges_from_the_fermi_level": {"−1.5 to 0 eV": 0.45, "−0.3 to 0 eV": 0.42, "0 to 0.3 eV": 0.34, "0 to 1.5 eV": 0.31}, "shares_at_the_fermi_level_percent": {"Sn 5p": 41, "Sr 4d": 19, "Au 5d": 11, "Ge 4p": 11, "Sn 5s": 4, "Ge 4s": 3, "the rest": 11}, "states_at_the_fermi_level_per_eV_per_atom_of_its_element": {"Sr 4d": 0.34, "Au 5d": 0.1, "Sn 5s": 0.051, "Sn 5p": 0.5, "Ge 4s": 0.094, "Ge 4p": 0.39}}, "ground_state": {"method": "r²SCAN", "program": "our DFT code", "energy_above_hull_meV_per_atom": 19, "magnetic_order": "none"}, "notes_on_the_results": {"notes": ["Within 1.5 eV of the Fermi level the density of states, per eV and atom and averaged over about 0.1 eV, is highest (0.54) at −1.10 eV. It stays above half of that from −2.98 to +0.97 eV, which reaches beyond those 1.5 eV. Within 1.5 eV of the Fermi level it is lowest (0.25) at the upper end of that range."]}, "run_times": {"this_property": ["Our DFT code, r²SCAN single point with density of states, 2 runs (10 atoms, 256 k-points, 1,176-point k-mesh for the density of states): 39 to 42 s each on 16 vCPUs (AMD EPYC).", "Of these, the runs added for the analysis of the shells (methods run: r²SCAN) used 11 vCPU-minutes.", "Of these, the runs added for the analysis of the Fermi level (methods run: r²SCAN) used 10 vCPU-minutes.", "A calculation may also rest on runs that weren't added for it."]}}